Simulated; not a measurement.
{"formula": "MnGeSe4", "space_group": "P2/m", "property": "phonon spectrum", "method": {"name": "harmonic phonons by finite displacements in r²SCAN+rVV10", "program": "The DFT code for the forces and phonopy 4.13 for the interpolation, with our own scripts for the force constants and sums", "known_error": "In our tests on crystals that r²SCAN makes magnetic metals, the highest optical frequency at Γ, without any longitudinal shift, was typically 4% from the measured one and at worst 19% (12 crystals), but it gave a stable ferromagnet (hcp Co) a large imaginary mode in two programs."}, "notes": ["The force constants are from frozen waves at 8 distinct wavevectors, on a superlattice that is at least 7 Å across. The softest waves were calculated again with more k-points.", "The electrons are smeared by 0.15 eV, which weakens any anomaly that comes from the Fermi surface.", "The sums over the modes are given whether or not the crystal survives to each temperature, and leave out anharmonicity, thermal expansion, the electrons' part and the spins' part.", "The k-points can move a metal's low modes far: in our tests a denser mesh raised one by half in one metal, and made a large imaginary one real in another.", "An instability that the Fermi surface causes between the calculated wavevectors could be missed, as could a weak one to a uniform strain.", "The Debye temperature is that of a Debye spectrum with the same mean frequency, and can lie far from the usual one, which rests on the sound waves.", "The dispersion's lines are in the reciprocal axes of the conventional cell, and run from Γ up to the wave that doubles the primitive cell. A point with * is interpolated, which is least sure for the lowest branches, and can make a real mode imaginary. On a superlattice under 10 Å across, a low mode with * can be off by half or more, as one was in our test of HfVGe.", "Wavevectors q are in the reciprocal axes of the conventional cell.", "The remaining notes are on the crystal's structure and ground state.", "Without a U, r²SCAN+rVV10 can turn an insulating sulfide or selenide with moments into a metal, as r²SCAN did GaV₄S₈ in our tests, though most such metals had no gap in HSE06 either.", "r²SCAN+rVV10 can give a metal moments that are too large, or that the real one lacks, and can choose the wrong order."], "caution": "Some of these results are doubtful; see the notes after them.", "values": {"has_imaginary_modes": false, "highest_frequency_cm-1": 297, "optical_frequencies_at_gamma_cm-1": [88, 90, 114, 137, 141, 142, 147, 166, 178, 185, 191, 198, 221, 282, 297], "frequencies_at_zone_boundary_cm-1": {"q = (0, 0, 1/2)": [22, 24, 46, 87, 96, 116, 135, 136, 143, 151, 163, 174, 185, 186, 200, 221, 280, 296], "q = (1/2, 0, 0)": [45, 54, 62, 66, 108, 114, 119, 146, 161, 161, 163, 168, 178, 197, 215, 227, 264, 281], "q = (1/2, 0, 1/2)": [51, 52, 65, 71, 106, 111, 116, 146, 162, 163, 164, 169, 180, 199, 216, 228, 263, 279], "q = (0, 1/2, 1/2)": [70, 87, 117, 121, 132, 135, 144, 150, 154, 161, 167, 169, 172, 202, 224, 241, 250, 260], "q = (1/2, 1/2, 1/2)": [73, 90, 100, 103, 124, 132, 139, 148, 149, 155, 174, 178, 180, 182, 203, 243, 281, 282], "q = (0, 1/2, 0)": [76, 93, 114, 128, 129, 140, 147, 147, 149, 162, 166, 169, 171, 200, 223, 240, 249, 260], "q = (1/2, 1/2, 0)": [81, 88, 99, 107, 127, 130, 145, 147, 151, 151, 175, 175, 176, 182, 204, 241, 279, 280]}, "dispersion_cm-1": {"(ζ, 0, 0)": {"ζ = 0": [0, 0, 0, 88, 90, 115, 137, 141, 142, 147, 166, 178, 185, 191, 198, 221, 282, 297], "ζ = 1/8*": [6, 18, 33, 85, 88, 115, 136, 140, 143, 153, 165, 176, 184, 190, 203, 220, 281, 295], "ζ = 1/4*": [18, 35, 63, 77, 83, 117, 132, 144, 147, 161, 163, 173, 181, 191, 212, 218, 276, 289], "ζ = 3/8*": [33, 51, 65, 75, 90, 118, 124, 145, 155, 161, 166, 168, 179, 195, 216, 222, 269, 283], "ζ = 1/2": [45, 54, 62, 66, 108, 114, 119, 146, 161, 161, 163, 168, 178, 197, 215, 227, 264, 281]}, "(0, ζ, 0)": {"ζ = 0": [0, 0, 0, 88, 90, 115, 137, 141, 142, 147, 166, 178, 185, 191, 198, 221, 282, 297], "ζ = 1/8*": [19, 33, 54, 88, 104, 121, 137, 138, 147, 149, 166, 176, 185, 192, 195, 229, 277, 291], "ζ = 1/4*": [41, 66, 90, 98, 130, 134, 135, 141, 150, 156, 162, 173, 182, 192, 203, 243, 264, 274], "ζ = 3/8*": [63, 93, 97, 122, 133, 139, 141, 147, 155, 160, 162, 169, 174, 196, 217, 248, 256, 256], "ζ = 1/2": [76, 93, 114, 128, 129, 140, 147, 147, 149, 162, 166, 169, 171, 200, 223, 240, 249, 260]}, "(0, 0, ζ)": {"ζ = 0": [0, 0, 0, 88, 90, 115, 137, 141, 142, 147, 166, 178, 185, 191, 198, 221, 282, 297], "ζ = 1/8*": [8, 9, 17, 89, 90, 115, 136, 140, 142, 148, 165, 177, 185, 190, 199, 221, 282, 297], "ζ = 1/4*": [15, 17, 32, 88, 92, 115, 136, 138, 143, 150, 164, 176, 186, 188, 199, 221, 281, 297], "ζ = 3/8*": [20, 22, 42, 87, 95, 116, 135, 137, 143, 151, 163, 174, 186, 186, 200, 221, 280, 296], "ζ = 1/2": [22, 24, 46, 87, 96, 116, 135, 136, 143, 151, 163, 174, 185, 186, 200, 221, 280, 296]}}, "density_of_states": {"bin_width_cm-1": 20, "percent_of_modes": [0, 2, 4, 6, 8, 6, 12, 16, 14, 10, 5, 2, 4, 8, 2]}, "mean_frequency_cm-1": 157, "mean_frequency_by_element_cm-1": {"Mn": 219, "Ge": 154, "Se": 143}, "debye_temperature_of_the_mean_frequency_K": 302, "widest_gap_cm-1": 0, "zero_point_energy_meV_per_atom": 29.3, "vibrational_free_energy_meV_per_atom": {"50 K": 29, "100 K": 25, "200 K": 5, "298 K": -27, "600 K": -165, "1000 K": -408}, "vibrational_entropy_J_per_K_mol_atoms": {"50 K": 3.7, "100 K": 12.1, "200 K": 25.7, "298 K": 34.9, "600 K": 51.8, "1000 K": 64.5}, "isochoric_heat_capacity_J_per_K_mol_atoms": {"50 K": 7.5, "100 K": 16.5, "200 K": 22.2, "298 K": 23.6, "600 K": 24.6, "1000 K": 24.8}, "isochoric_specific_heat_at_298_K_J_per_g_K": 0.32, "mean_on_site_force_constant_N_per_m": {"Mn": 172, "Ge": 117, "Se": 107}, "rms_displacement_along_one_axis_at_298_K_Å": {"Mn": 0.097, "Ge": 0.108, "Se": 0.103}, "rms_displacement_along_one_axis_at_0_K_Å": {"Mn": 0.043, "Ge": 0.044, "Se": 0.043}, "rms_displacement_by_axis_at_298_K_Å": {"Mn": {"a": 0.079, "b": 0.084, "c": 0.119}, "Ge": {"a": 0.09, "b": 0.089, "c": 0.133}, "Se": {"a": 0.093, "b": 0.095, "c": 0.116}}}, "structure": {"cell": {"a": 6.25, "b": 3.55, "c": 6.342, "beta": 109.43}, "sites": [["Mn", "1a", 0, 0, 0], ["Ge", "1e", 0.5, 0.5, 0], ["Se", "2m", 0.2406, 0, 0.758], ["Se", "2n", 0.2403, 0.5, 0.2369]], "relaxed_in": "r²SCAN+rVV10", "starting_structure": "a calculated one from the Alexandria database"}, "ground_state": {"method": "r²SCAN+rVV10", "program": "dft", "energy_above_hull_meV_per_atom": 67, "magnetic_order": "antiferromagnetic"}, "notes_on_the_results": {"notes": ["The zone's boundary is listed only where a wave doubles the cell. The softest mode there has 70% of its kinetic energy on Se, 17% on Ge and 12% on Mn, and moves the atoms mostly along b.", "The spectrum has no gap wider than 6 cm⁻¹.", "The displacements are rough, since they rest on long waves that slide layers, chains or molecules past one another.", "The forces are those of its calculated antiferromagnetic order at 0 K."]}, "run_times": {"this_property": ["r²SCAN+rVV10 single point, 68 runs (spin-polarised): from 25 s (12 atoms, 384 k-points) to 3.7 min (12 atoms, 896 k-points) on 16 vCPUs (AMD EPYC), summing to 1.8 h.", "phonopy, phonon spectrum and thermal properties from given force constants (6 atoms): 1 s on 4 vCPUs (AMD EPYC).", "phonopy, phonon density of states from given force constants (6 atoms): 1 s on 4 vCPUs (AMD EPYC).", "phonopy, phonon dispersion from given force constants (6 atoms): 1 s on 4 vCPUs (AMD EPYC).", "Together these used 29 vCPU-hours."]}}